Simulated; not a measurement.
{"what": "The passage of one Ti atom through graphene with no defect.", "series": ["Metals through graphene with no defect (the metal changes)", "Ti through graphene with no defect, under biaxial tension (the strain changes)", "Ti through openings in graphene (the opening changes)", "Ti through sheets with no defect (the sheet changes)"], "method": "Plane-wave PAW DFT in our DFT code, with a smooth cutoff about 390 eV, Gaussian smearing of 0.05 eV, a dipole correction and a search for lower electronic states at each minimum and top. Structures, and every value that names no other method, are from r²SCAN+rVV10 on a shifted 2×2 k-mesh, at its own lattice constant. The values of HSE06+rVV10, rev-vdW-DF2, RPBE are single points at those structures, and not their own minima or saddles. HSE06's rVV10 has our DFT code's own fitted damping. RPBE has no dispersion. Each value under energies includes the change that r²SCAN+rVV10 gave on a shifted 4×4 k-mesh. The periodic cell is neutral, with one guest, and the sheet free-standing, with no substrate, metal film or field. Energies are static, with no zero-point or thermal terms, and with collinear spin and no spin–orbit coupling.", "search": "The learned potential PET-MAD-S 1.6 proposed the structures: it dropped the atom on up to ten spots of each face (or of one, where they're alike) and put it at 16 random places in the sheet, all within 2.3 Å of the cell's middle, and relaxed 8 ways through, of which 1 had its minima relaxed in DFT. The minima and tops given here were then relaxed in r²SCAN+rVV10, with every atom free and the cell fixed, the tops by a climbing elastic band. The atom was also dropped on any of the usual sites that those lacked in r²SCAN+rVV10 itself. The path is the lowest over all those hops, which may be joined through copies by symmetry. Hops that looked far lower than the highest weren't climbed. No path was tried on which the atom stays behind in place of one of the sheet's, so a lower route may exist.", "lab_check": "The barriers are unchecked, as we found no measured one for a metal's passage through a known opening. Against related measurements, mostly on supported sheets or bulk crystals, r²SCAN+rVV10 missed two of our marks. Taking a top under the free atom's energy plus 0.3 eV as passable, it gave 4 of 5 reported outcomes (3 of them inferred with DFT's help), but not the only one that was blocked, Au at bilayer silica. For K on graphene it gave a binding 46% (0.46 eV) stronger, and a height just over 7% lower, than those on graphite, against marks of 25% and 7%. It met our marks on 6 bond lengths in graphene's holes (1.2% off on average; 4 are EXAFS fits of N-doped carbon powders) and on adatoms' sites and magnetism (5 of 6 right, but not Co's site).", "known_errors": "The search can miss a lower path or minimum. A second one, with other random starts and twice the effort, moved 5 of 58 random cases' barriers by over 0.1 eV: one down by 0.4 eV (53%), and four up by 8 to 14%. Another learned potential led DFT to a barrier over 0.1 eV lower in 2 of 27 (by 4 to 5%), and to such a deeper minimum in 1 of 28 (by 7% of its binding). Cells about twice as large moved 10 barriers by 0.05 eV on average (1.5% of their mean, but 45% of the smallest), and their binding energies by up to 7%, though the cases that depend most on the k-mesh weren't among them. In 4 cases VASP, on the same structures, differed by up to 0.02 eV in the barrier (at most 8%) and up to 0.13 eV in the binding energy (29% of that one).", "definitions": "A minimum counts if the guest has pulled none of the sheet's atoms from its place, or else only where no other was found. A landing is the lowest such one that an atom dropped from that side relaxed into, which can lie within the sheet, or at which the proposed paths stopped at over 0.5 Å from the middle on that side, if the way from there has the same top. A barrier is the path's top over that landing, so it leaves out the energy to get away again afterwards. The binding energy is the free atom's and the empty sheet's, less that of the deepest minimum that counts, which needn't lie on the path. A height is over the sheet's middle plane, as that lies about the atom. The solid metal is hcp Ti.", "empty_sheet": {"cell": "C72", "unstrained_lattice_constant_A": 2.455, "faces_are_alike": true, "widest_straight_channel_radius_to_the_nuclei_A": 1.42, "buckling_A": 0.02, "cell_moment_muB": {"r²SCAN+rVV10": 0.0, "HSE06+rVV10": 0.0, "rev-vdW-DF2": 0.0, "RPBE": 0.0}, "work_function_of_the_upper_face_eV": 4.26}, "free_atom_moment_muB": {"r²SCAN+rVV10": 4.0, "HSE06+rVV10": 2.0, "rev-vdW-DF2": 3.47, "RPBE": 3.67}, "outcome": "In r²SCAN+rVV10 the cell's moment is 3 μB at the upper landing and 2 at the top, so the barrier assumes that the spin changes freely on the way.", "energies": {"barrier_from_above_eV": {"r²SCAN+rVV10": 6.72, "HSE06+rVV10": 7.28, "rev-vdW-DF2": 6.29, "RPBE": 6.07}, "binding_energy_eV": {"r²SCAN+rVV10": 1.5, "HSE06+rVV10": 1.34, "rev-vdW-DF2": 1.76, "RPBE": 1.13}, "top_over_the_free_atom_eV": {"r²SCAN+rVV10": 5.22, "HSE06+rVV10": 5.94, "rev-vdW-DF2": 4.52, "RPBE": 4.95}, "deepest_minimum_over_the_solid_metal_eV": {"r²SCAN+rVV10": 3.37}, "top_over_the_solid_metal_eV": {"r²SCAN+rVV10": 10.09}}, "agreement": {"barrier_from_above": "The 4 functionals span 1.21 eV (18% of r²SCAN+rVV10's value), and agree on the sign.", "binding_energy": "The 4 functionals span 0.63 eV (42% of r²SCAN+rVV10's value), and agree on the sign.", "top_over_the_free_atom": "The 4 functionals span 1.42 eV (27% of r²SCAN+rVV10's value), and agree on the sign."}, "rates": {"about": "log₁₀ of the passages a second of an atom at the upper landing, by Arrhenius's law with an assumed, and not calculated, attempt frequency of 10¹³ per second. It leaves out getting away on the far side, and the atom's leaving by easier ways.", "at_100_C": {"r²SCAN+rVV10": -77.8, "HSE06+rVV10": -85.3, "rev-vdW-DF2": -72.0, "RPBE": -69.0, "spread_in_decades": 16.3}, "at_400_C": {"r²SCAN+rVV10": -37.3, "HSE06+rVV10": -41.5, "rev-vdW-DF2": -34.1, "RPBE": -32.4, "spread_in_decades": 9.1}}, "landing_from_above": {"height_A": 1.89, "nearest_neighbours_A": {"C": [2.37, 2.37, 2.37, 2.37, 2.37, 2.37]}, "guest_hirshfeld_moment_muB": 2.68, "guest_bader_charge_e": 0.78, "largest_move_of_a_sheet_atom_A": 0.02, "cell_moment_muB": {"r²SCAN+rVV10": 3.34, "HSE06+rVV10": 3.23, "rev-vdW-DF2": 3.14, "RPBE": 3.13}, "work_function_of_the_upper_face_eV": 3.64}, "top_of_the_path": {"height_A": 0.43, "nearest_neighbours_A": {"C": [1.93, 1.93, 2.07, 2.09, 2.29, 2.31, 2.37, 2.38]}, "guest_hirshfeld_moment_muB": 0.29, "guest_bader_charge_e": 1.77, "sheet_bonds_opened": ["C–C from 1.42 to 3.13 Å", "C–C from 1.42 to 3.14 Å"], "largest_move_of_a_sheet_atom_A": 1.8, "cell_moment_muB": {"r²SCAN+rVV10": 2.0, "HSE06+rVV10": 2.0, "rev-vdW-DF2": 1.92, "RPBE": 1.96}, "about_the_moments": "On the finer k-mesh r²SCAN+rVV10 gives the cell 1.63 μB, so these moments, and the splitting of any levels, come partly from the coarser one.", "work_function_of_the_upper_face_eV": 4.05, "energy_of_bending_the_sheet_alone_eV": 13.18}, "path": {"about": "From above to below, in r²SCAN+rVV10, without the finer mesh. Energies count from the landing from above, and the images' include the smearing's entropy.", "steps": [{"minimum_eV": 0.0, "height_A": 1.89, "nearest_neighbours_A": {"C": [2.37, 2.37, 2.37, 2.37, 2.37, 2.37]}}, {"hop": "climbed", "top_eV": 6.63, "images_height_A": [1.89, 1.98, 1.42, 0.43, -0.39, -1.3, -1.55, -1.97, -1.89], "images_eV": [0.0, 0.5, 4.47, 6.65, 6.4, 5.0, 4.94, 0.49, 0.0], "images_cell_moment_muB": [3.3, 4.0, 2.0, 2.0, 2.0, 0.0, 0.0, 3.3, 3.3]}, {"minimum_eV": 0.0, "height_A": -1.89, "nearest_neighbours_A": {"C": [2.37, 2.37, 2.37, 2.37, 2.37, 2.37]}}]}, "structures": {"about": "Cartesian positions in Å, from r²SCAN+rVV10, of the guest and of 24 of the sheet's atoms about its way.", "cell": [[14.728, 0.0, 0.0], [-7.364, 12.755, 0.0], [0.0, 0.0, 14.0]], "empty": ["C 0.00 1.42 0.00", "C 1.23 0.71 0.01", "C -1.23 3.54 0.00", "C 0.00 2.83 0.00", "C 2.45 -2.83 0.00", "C 1.23 -0.71 0.01", "C 2.45 -1.42 0.01", "C 2.45 1.42 0.01", "C 3.68 0.71 0.01", "C 1.23 3.54 0.00", "C 2.45 2.83 0.01", "C 3.68 -0.71 0.01", "C -3.68 0.71 0.00", "C -2.45 -2.83 0.00", "C -1.23 -3.54 0.00", "C -3.68 -0.71 0.00", "C -2.45 -1.42 0.00", "C -2.45 1.42 0.00", "C -1.23 0.71 0.00", "C -2.45 2.83 -0.01", "C 0.00 -2.83 0.01", "C 1.23 -3.54 0.00", "C -1.23 -0.71 0.00", "C 0.00 -1.42 0.01"], "landing_from_above": ["Ti 0.00 0.00 1.88", "C 0.00 1.43 -0.01", "C 1.24 0.71 -0.01", "C -1.23 3.55 0.00", "C 0.00 2.85 0.00", "C 2.46 -2.84 0.00", "C 1.24 -0.71 -0.01", "C 2.47 -1.42 0.00", "C 2.47 1.42 0.00", "C 3.69 0.71 0.00", "C 1.23 3.55 0.00", "C 2.46 2.84 0.00", "C 3.69 -0.71 0.00", "C -3.69 0.71 0.00", "C -2.46 -2.84 0.00", "C -1.23 -3.55 0.00", "C -3.69 -0.71 0.00", "C -2.47 -1.42 0.00", "C -2.47 1.42 0.00", "C -1.24 0.71 -0.01", "C -2.46 2.84 0.00", "C 0.00 -2.85 0.00", "C 1.23 -3.55 0.00", "C -1.24 -0.71 -0.01", "C 0.00 -1.43 -0.01"], "top_of_the_path": ["Ti -0.92 0.01 0.08", "C 0.07 1.54 0.70", "C 1.26 0.75 0.69", "C -1.21 3.52 -0.05", "C 0.03 2.86 0.28", "C 2.48 -2.84 0.31", "C 1.26 -0.75 0.68", "C 2.49 -1.43 0.45", "C 2.49 1.43 0.45", "C 3.71 0.71 0.37", "C 1.26 3.57 0.22", "C 2.48 2.84 0.32", "C 3.71 -0.71 0.37", "C -3.75 0.71 -0.47", "C -2.43 -2.83 -0.35", "C -1.21 -3.52 -0.06", "C -3.75 -0.71 -0.47", "C -2.52 -1.43 -0.75", "C -2.52 1.42 -0.73", "C -1.73 0.67 -1.71", "C -2.43 2.82 -0.33", "C 0.03 -2.86 0.28", "C 1.26 -3.57 0.22", "C -1.75 -0.67 -1.72", "C 0.07 -1.54 0.69"]}, "run_times": ["relaxation with r²SCAN+rVV10 in our DFT code (2 atoms): 4 s on 8 vCPUs (AMD EPYC).", "starting structures, relaxed by the learned potential PET-MAD-S 1.6 (72 atoms): 62 s on 4 vCPUs (AMD EPYC).", "r²SCAN+rVV10 relaxations in our DFT code, with searches for lower electronic states, 6 runs (72 to 73 atoms): 69 to 373 s each on 16 vCPUs (AMD EPYC).", "a search for resting places and paths, by the learned potential PET-MAD-S 1.6 (73 atoms): 632 s on 8 vCPUs (AMD EPYC).", "r²SCAN+rVV10 climbing elastic band in our DFT code, with a search for lower electronic states at its top (73 atoms): 1,658 s on 16 vCPUs (AMD EPYC).", "single points in our DFT code, with searches for lower electronic states, by r²SCAN+rVV10, rev-vdW-DF2, RPBE, 4 runs (1 to 73 atoms): 260 to 751 s each on 16 vCPUs (AMD EPYC, Intel Xeon).", "HSE06+rVV10 single point in our DFT code, started from r²SCAN+rVV10's, with searches for lower electronic states, 2 runs (73 atoms): 708 to 1,106 s each on 16 vCPUs (AMD EPYC).", "single points in our DFT code, with searches for lower electronic states, by r²SCAN+rVV10 (72 atoms): 149 s on 16 vCPUs (AMD EPYC).", "HSE06+rVV10 single point in our DFT code, started from r²SCAN+rVV10's, with searches for lower electronic states (1 atoms): 14 s on one H200.", "r²SCAN+rVV10 single points of the free atom in our DFT code, from 2 starts of its spin, with searches for lower electronic states (1 atoms): 82 s on 8 vCPUs (AMD EPYC 9755).", "rev-vdW-DF2 single points of the free atom in our DFT code, from 2 starts of its spin, with searches for lower electronic states (1 atoms): 89 s on 8 vCPUs (AMD EPYC 9755).", "RPBE single points of the free atom in our DFT code, from 2 starts of its spin, with searches for lower electronic states (1 atoms): 141 s on 8 vCPUs (AMD EPYC 9755).", "HSE06+rVV10 single points of the free atom in our DFT code, from 2 starts of its spin, with searches for lower electronic states (1 atoms): 354 s on 8 vCPUs (AMD EPYC 9755).", "HSE06+rVV10 single point in our DFT code, started from r²SCAN+rVV10's, with searches for lower electronic states (72 atoms): 30 s on one H100.", "r²SCAN+rVV10 relaxation of the solid metal in our DFT code (2 atoms): 17 s on 8 vCPUs (AMD EPYC)."]}